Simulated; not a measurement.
{"step": "SiF4* → SiF3* + F*", "face": "Mo(110)", "about": "Part of a network of reactions for the thermal atomic layer deposition of Mo on itself. The slab was cut from the crystal at rev-vdW-DF2's lattice (a = 3.149 Å), and is 6.7 Å thick, with its lowest 50% of atoms held. In rev-vdW-DF2's tests of this slab with Cl, CO and an adatom, a finer k-mesh than the energies' moved an energy of adsorption by up to 0.03 eV (1.5%), a wider cell (where the site was the same) by 0.02 eV (0.8%), and more held layers by 0.02 eV (0.9%), where the percentages are of those energies' mean size. ", "method": "Plane-wave PAW DFT in our DFT code. rev-vdW-DF2 made the structures and vibrations, from starts that learned potentials proposed, and r²SCAN+rVV10, optB88-vdW and RPBE are single points on those structures. optB88-vdW is close kin to rev-vdW-DF2, so their agreement shows little, and RPBE has no dispersion, so it binds large fragments too weakly. A star marks what is adsorbed. Each fragment is alone in its cell on a clean face, where a film that grows is crowded and rough. Energies are electronic, with no zero-point energy unless they say so. The slab is Mo64, with its lowest 32 atoms held, in a cell of 1.12 nm² by 25 Å, with a dipole correction. Its k-mesh is 2×2 shifted for structures and 3×3 for energies, which are extrapolated from a Gaussian smearing of 0.2 eV. Each energy had a search for lower electronic states. rev-vdW-DF2's also tested for a magnet, and the other methods have spin only where it found one. Wavenumbers are with the slab held still, so by the reduced mass the stretch of a bond to one of its atoms is too low, by up to about half where that atom is much the lighter. Reactants and products are each at their lowest found, and apart, from runs that aren't among those timed here. For a metal complex that any cycle doses, a whole silane, H2, O2, O3 and N2O, that is only among the forms in which it lands from the gas. Free molecules and solids were relaxed in rev-vdW-DF2 too, in cells and meshes of their own, and each method has one cutoff for them and the slab. Atoms count as bonded within 1.22 times the sum of their covalent radii plus 0.1 Å, and hollows of different stacking aren't told apart.", "search": "The learned potential PET-MAD began 36 scans and 80 guesses with the bonds half made, and refined the lowest, which it also tried at 24 other places. Another learned potential climbed from 32 copies of the lowest tops. DFT tried 2 of the lowest paths, and a lower one may exist. Moves between sites and conformers are taken to be faster than the step. One calculator jumped between all these structures, which is the likely cause of any warning on its trajectory's energy.", "known_errors": ["Against 15 barriers of small molecules on Ru, Rh, Ir and NiAl, derived from measurements (three are those of functionals that match molecular beams, one of them RPBE), the mean absolute error was 0.41 eV (46% of the mean size) in rev-vdW-DF2, 0.50 (55%) in r²SCAN+rVV10, 0.35 (39%) in optB88-vdW and 0.16 (18%) in RPBE. On average rev-vdW-DF2 put the 7 from the gas 0.56 eV (77%) too low, the 5 splittings on the surface 0.29 eV (31%) too low and the 3 recombinations 0.28 eV (22%) too high. In rev-vdW-DF2, 29 differences between them of over 0.2 eV (0.87 on average) were 58% off, and 86% had the right sign. So rev-vdW-DF2 missed our pass mark (0.2 eV and 25%, with differences under 50% off and 85% right in sign). RPBE met it. Trends between faces are barely tested. No measured case had a halogen, a precursor or a large ligand, or was on Mo or a silicide.", "A random 162 steps were searched again on PET-MAD alone, about three times as hard and from another seed. In rev-vdW-DF2 its top was over 0.1 eV lower (about 14% of a typical barrier) in 24, and that much higher in 11. Only 10 of the lower ones were converged saddles that lead to the products, and those were at most 0.5 eV lower.", "As a test of the program alone, VASP made r²SCAN+rVV10 single points on the same structures for 1099 steps of smaller fragments without spin. Its barriers differed from our DFT code's by a mean 0.004 eV (0.6% of their mean size), and by at most 0.03."], "outcome": "The top is a saddle that was converged on DFT's forces, with a negative curvature along its mode. DFT relaxations from its two sides gave the structures before and after it. Those could stop at 0.05 eV/Å, so either may be a shelf and no true minimum. The saddle's mode hardly changes the reacting Si–F distance, so it's mainly another motion, such as a turn, a slide or an approach to the slab.", "top_above_the_reactants_eV": {"rev-vdW-DF2": 0.16, "r²SCAN+rVV10": 0.08, "optB88-vdW": 0.18, "RPBE": 0.5, "range": "0.42 eV, 183% of their mean size (0.10 eV without RPBE)"}, "top_above_the_free_molecule_eV": {"rev-vdW-DF2": -0.06, "r²SCAN+rVV10": -0.24, "optB88-vdW": -0.11, "RPBE": 0.62, "range": "0.86 eV, 334% of their mean size (0.18 eV without RPBE)", "signs": "differ, but only by RPBE's"}, "reaction_energy_eV": {"rev-vdW-DF2": -0.96, "r²SCAN+rVV10": -1.08, "optB88-vdW": -0.94, "RPBE": -0.49, "range": "0.59 eV, 68% of their mean size (0.14 eV without RPBE)", "signs": "agree"}, "rates": {"about": "By transition-state theory, at kT/h over the highest in free energy of the top and the two sides, with no tunnelling, diffusion or count of equivalent paths. Where two fragments meet, a constant is per site, and is to be multiplied by both coverages. The adsorbate's atoms vibrate harmonically on a rigid slab, with imaginary modes and those under 50 cm⁻¹ raised to that, which understates the entropy of what is loosely bound.", "°C": [200, 300, 400], "forward": {"rev-vdW-DF2_zero_point_change_to_the_top_eV": -0.03, "rev-vdW-DF2_prefactor_over_the_top_at_300_°C_per_s": "5.9e+11", "log10_rate_constant_per_s": {"rev-vdW-DF2": [10.4, 10.7, 10.8], "r²SCAN+rVV10": [11.2, 11.3, 11.4], "optB88-vdW": [10.1, 10.4, 10.7], "RPBE": [6.8, 7.7, 8.3], "range": [4.4, 3.6, 3.1], "range_without_RPBE": [1.1, 0.9, 0.7]}}, "backward": {"rev-vdW-DF2_zero_point_change_to_the_top_eV": 0.03, "rev-vdW-DF2_prefactor_over_the_top_at_300_°C_per_s": "9.5e+12", "log10_rate_constant_per_s": {"rev-vdW-DF2": [0.7, 2.9, 4.4], "r²SCAN+rVV10": [0.3, 2.5, 4.1], "optB88-vdW": [0.7, 2.8, 4.3], "RPBE": [2.2, 4.1, 5.4], "range": [1.9, 1.6, 1.3], "range_without_RPBE": [0.4, 0.4, 0.3]}}, "from_the_gas": {"about": "Of an ideal gas that is trapped at every collision, and then either leaves or takes this step, on 15 sites a nm².", "collisions_per_site_and_s_at_10_Pa": [7900.0, 7200.0, 6600.0], "log10_chance_per_collision": {"rev-vdW-DF2": [-2.5, -2.5, -2.4], "r²SCAN+rVV10": [-0.7, -0.9, -1.1], "optB88-vdW": [-2.0, -2.0, -2.0], "RPBE": [-9.8, -8.5, -7.5], "range": [9.1, 7.6, 6.4], "range_without_RPBE": [1.8, 1.6, 1.3]}}}, "in_rev-vdW-DF2": {"apart": {"SiF4*": "no bond to the slab", "F*": "F to 3 Mo", "SiF3*": "F to 1 Mo (×2); Si to 3 Mo"}, "along_the_path": {"before": {"eV_against_the_top_on_the_structures_mesh": -0.16, "parting_Si2–F5_Å": 1.58, "bonded": "no bond to the slab"}, "top": {"eV_against_the_top_on_the_structures_mesh": 0.0, "parting_Si2–F5_Å": 1.62, "bonded": "F to 1 Mo (×2)"}, "after": {"eV_against_the_top_on_the_structures_mesh": -0.72, "parting_Si2–F5_Å": 2.84, "bonded": "Si to 3 Mo; F to 3 Mo"}}, "at_the_top": {"bonds_to_the_slab_Å": {"F4–Mo(s)": [2.53], "F5–Mo(s)": [2.54]}, "own_bonds_Å": {"F1–Si2": 1.61, "Si2–F3": 1.59, "Si2–F4": 1.62, "Si2–F5": 1.62}, "bader_charge_e": -0.36, "bader_charges_e": {"F1": -0.89, "Si2": 3.14, "F3": -0.83, "F4": -0.89, "F5": -0.89}, "work_function_eV": {"clean": 4.84, "with_it": 5.0}, "d_band_centre_of_the_bonded_atoms_when_clean_eV": -0.21, "largest_move_of_a_slab_atom_Å": 0.05, "wavenumbers_cm-1": "81i 46 49 74 95 104 177 180 275 368 373 635 852 866 878", "structure_Å": "F1 0.00 0.00 2.62; Si2 1.30 -0.92 2.86; F3 1.33 -0.96 4.45; F4 1.15 -2.51 2.56; F5 2.74 -0.25 2.58; Mo(s) 0.99 -2.62 0.05; Mo(s) 2.81 -0.05 0.05"}}, "notes": ["SiF4* is taken as it lands from the gas, with no full bond from its Si to the slab. A form with one may be much lower, and may be the one in which it lands on another face.", "In RPBE the reactant lies above the free molecule at this structure, so that method's rates here mean little."], "run_times": ["a search for a fragment's poses with the learned potential PET-MAD (69 atoms): 121 s on 16 vCPUs (AMD EPYC).", "a search for a step's saddles with the learned potential PET-MAD (69 atoms): 1,833 s on 16 vCPUs (AMD EPYC).", "rev-vdW-DF2 search for a saddle and its ends in our DFT code, with the learned potential PET-MAD choosing the steps (69 atoms): 1,902 s on 16 vCPUs (AMD EPYC).", "rev-vdW-DF2 relaxation of a slab in our DFT code (64 atoms): 29 s on 16 vCPUs (AMD EPYC).", "rev-vdW-DF2 single point on a slab in our DFT code, with a search for lower electronic states, 3 runs (64 to 69 atoms): 20 to 291 s each on 16 vCPUs (AMD EPYC).", "r²SCAN+rVV10 single point on a slab in our DFT code, with a search for lower electronic states, 2 runs (64 to 69 atoms): 138 to 166 s each on 16 vCPUs (AMD EPYC).", "optB88-vdW single point on a slab in our DFT code, with a search for lower electronic states, 2 runs (64 to 69 atoms): 41 to 44 s each on 16 vCPUs (AMD EPYC).", "RPBE single point on a slab in our DFT code, with a search for lower electronic states, 2 runs (64 to 69 atoms): 45 to 47 s each on 16 vCPUs (AMD EPYC).", "searches for saddles and their ends with a learned potential, and not DFT (69 atoms): 16 s on one shared H100.", "rev-vdW-DF2 force constants of an adsorbate by finite differences in our DFT code (69 atoms): 436 s on 16 vCPUs (AMD EPYC)."]}